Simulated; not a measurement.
{"formula": "BaMgB2O5", "space_group": "P2_1/c", "property": "electric field gradients and quadrupole couplings", "method": {"name": "r²SCAN", "program": "dft", "known_error": "In our tests on 74 crystals, 83 quadrupole couplings of various elements lay typically 10% from the measured ones, and within 25% four times in five, though small ones can be far off."}, "notes": ["The gradients are for atoms at rest. Vzz is the tensor's principal value of largest size. A coupling is the size of eQVzz/h, for the isotope's tabulated quadrupole moment Q (Stone, IAEA, INDC(NDS)-0833, 2021). A site's number counts its element's sites in the structure's order.", "The remaining notes are on the crystal's structure and ground state.", "The gap in r²SCAN is typically 20 to 30% too narrow, by our tests."], "caution": "Some of these results are doubtful; see the notes after them.", "values": {"sites": {"Ba": {"Vzz_1e21_V_per_m2": 10.7, "asymmetry": 0.8, "isotope": "137Ba", "quadrupole_coupling_size_MHz": 61.3, "highest_NQR_line_MHz": 33.8}, "Mg": {"Vzz_1e21_V_per_m2": 1.9, "asymmetry": 0.46, "isotope": "25Mg", "quadrupole_coupling_size_MHz": 9.14, "highest_NQR_line_MHz": 2.64}, "B1": {"Vzz_1e21_V_per_m2": 2.63, "asymmetry": 0.45, "Vzz_axis": "at 90° to its shortest bond (to O)", "isotope": "11B", "quadrupole_coupling_size_MHz": 2.58, "highest_NQR_line_MHz": 1.33}, "B2": {"Vzz_1e21_V_per_m2": 2.54, "asymmetry": 0.49, "Vzz_axis": "at 89° to its shortest bond (to O)", "isotope": "11B", "quadrupole_coupling_size_MHz": 2.5, "highest_NQR_line_MHz": 1.3}, "O1": {"Vzz_1e21_V_per_m2": -6.46, "asymmetry": 0.64, "isotope": "17O", "quadrupole_coupling_size_MHz": 4.0, "highest_NQR_line_MHz": 1.12}, "O2": {"Vzz_1e21_V_per_m2": -6.74, "asymmetry": 0.49, "isotope": "17O", "quadrupole_coupling_size_MHz": 4.17, "highest_NQR_line_MHz": 1.2}, "O3": {"Vzz_1e21_V_per_m2": 8.34, "asymmetry": 0.64, "isotope": "17O", "quadrupole_coupling_size_MHz": 5.17, "highest_NQR_line_MHz": 1.45}, "O4": {"Vzz_1e21_V_per_m2": -6.97, "asymmetry": 0.56, "isotope": "17O", "quadrupole_coupling_size_MHz": 4.31, "highest_NQR_line_MHz": 1.23}, "O5": {"Vzz_1e21_V_per_m2": -6.27, "asymmetry": 0.93, "isotope": "17O", "quadrupole_coupling_size_MHz": 3.88, "highest_NQR_line_MHz": 1.04}}}, "structure": {"cell": {"a": 6.956, "b": 5.404, "c": 12.137, "beta": 103.75}, "sites": [["Ba", "4e", 0.1749, 0.1073, 0.1834], ["Mg", "4e", 0.3535, 0.5916, 0.3963], ["B", "4e", 0.2087, 0.0914, 0.4393], ["B", "4e", 0.369, 0.6386, 0.1202], ["O", "4e", 0.1528, 0.1811, 0.8947], ["O", "4e", 0.1655, 0.6203, 0.8785], ["O", "4e", 0.3192, 0.08, 0.5535], ["O", "4e", 0.3624, 0.6214, 0.2301], ["O", "4e", 0.4146, 0.6513, 0.5697]], "relaxed_in": "r²SCAN", "starting_structure": "a guess, made by putting other elements into another crystal's structure, and relaxing or resizing it with learned potentials"}, "ground_state": {"method": "r²SCAN", "program": "dft", "energy_above_hull_meV_per_atom": 0, "magnetic_order": "none"}, "notes_on_the_results": {"notes": ["By Löwdin's projections, B1's p orbital along the axis of Vzz holds 0.54 electrons, and the two across it 0.64 each on average; B2's p orbital along the axis of Vzz holds 0.55 electrons, and the two across it 0.64 each on average. These counts move charge from anions to cations, so they compare only between sites with like neighbours, and to about 0.03 electron. In our tests an imbalance of under 0.2 electron followed the gradient poorly.", "Where the asymmetry is near 1, Vzz's sign and axis say little."]}, "run_times": {"this_property": ["r²SCAN single point with electric field gradients (36 atoms, 105 k-points): 14 s on 16 vCPUs (AMD EPYC).", "r²SCAN single point (36 atoms, 105 k-points): 25 s on 16 vCPUs (AMD EPYC).", "Together these used 10 vCPU-minutes."]}}